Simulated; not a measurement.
{"formula": "Tl3Ac2SbTe6", "space_group": "C2/m", "property": "electric field gradients and quadrupole couplings", "method": {"name": "r²SCAN+rVV10", "program": "dft", "known_error": "In our tests on 74 crystals, 83 quadrupole couplings of various elements lay typically 10% from the measured ones, and within 25% four times in five, though small ones can be far off."}, "notes": ["The gradients are for atoms at rest. Vzz is the tensor's principal value of largest size. A coupling is the size of eQVzz/h, for the isotope's tabulated quadrupole moment Q (Stone, IAEA, INDC(NDS)-0833, 2021). A site's number counts its element's sites in the structure's order.", "Spin–orbit coupling is left out, which can move the gradients at and beside Tl, Sb and Te. In our tests it moved some heavy elements' by next to nothing, and Bi's in Bi₂Se₃ by over half.", "We haven't compared a gradient at Tl1, Tl2 and Ac with measurement, so the known error doesn't cover it.", "The remaining notes are on the crystal's structure and ground state.", "Without spin–orbit coupling, a narrow gap in r²SCAN+rVV10 of a compound of Sb, Te, Hg or Tl can be too wide as well as too narrow.", "With spin–orbit coupling a gap in r²SCAN+rVV10 is usually too narrow, so it needn't be nearer the real one than the gap without."], "values": {"sites": {"Tl1": {"Vzz_1e21_V_per_m2": 6.77, "asymmetry": 0.79}, "Tl2": {"Vzz_1e21_V_per_m2": -3.88, "asymmetry": 0.13}, "Ac": {"Vzz_1e21_V_per_m2": 6.93, "asymmetry": 0.21}, "Sb": {"Vzz_1e21_V_per_m2": -4.32, "asymmetry": 0.45, "Vzz_axis": "at 51° to its shortest bond (to Te)", "isotope": "121Sb", "quadrupole_coupling_size_MHz": 56.7, "highest_NQR_line_MHz": 16.4}, "Te1": {"Vzz_1e21_V_per_m2": 26.2, "asymmetry": 0.07}, "Te2": {"Vzz_1e21_V_per_m2": 26.1, "asymmetry": 0.06}}}, "structure": {"cell": {"a": 8.113, "b": 14.04, "c": 8.389, "beta": 108.86}, "sites": [["Tl", "2a", 0, 0, 0], ["Tl", "4g", 0, 0.3255, 0], ["Ac", "4h", 0, 0.1653, 0.5], ["Sb", "2d", 0, 0.5, 0.5], ["Te", "4i", 0.2648, 0, 0.7328], ["Te", "8j", 0.2315, 0.3428, 0.7247]], "relaxed_in": "r²SCAN+rVV10", "starting_structure": "a calculated one from the Alexandria database"}, "ground_state": {"method": "r²SCAN+rVV10", "program": "dft", "energy_above_hull_meV_per_atom": 49, "magnetic_order": "none"}, "notes_on_the_results": {"notes": ["By Löwdin's projections, Sb's p orbital along the axis of Vzz holds 0.88 electrons, and the two across it 0.84 each on average. These counts move charge from anions to cations, so they compare only between sites with like neighbours, and to about 0.03 electron. In our tests an imbalance of under 0.2 electron followed the gradient poorly."]}, "run_times": {"this_property": ["r²SCAN+rVV10 single point with electric field gradients (12 atoms, 100 k-points): 30 s on 16 vCPUs (Intel Xeon).", "r²SCAN+rVV10 single point (12 atoms, 100 k-points): 42 s on 16 vCPUs (Intel Xeon).", "Together these used 19 vCPU-minutes."]}}